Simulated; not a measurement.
{"formula": "BaCo2(PO4)2", "space_group": "R-3", "property": "lattice thermal conductivity", "of": {"temperature_K": 600}, "method": {"name": "the phonons' Boltzmann equation with three-phonon, four-phonon and isotope scattering but none by spins, and wave-like tunnelling between branches, on forces from r²SCAN+U", "program": "The DFT code, phono3py 4.13 and FourPhonon 1.3, with our own scripts for the force constants", "known_error": "In our test of r²SCAN near 300 K on 7 crystals with such strongly damped phonons, it was typically a factor of 1.4 from the measured value, and mostly too low. None of those was a metal or a magnet, or held hydrogen."}, "notes": ["Those differ slightly, which adds to the error of any difference between the runs, and can by itself fail a check.", "The conductivity is a mean over directions, for the perfect lattice as it is at 0 K, whether or not that survives to this temperature.", "The force constants were fitted to the forces in 108 randomly displaced supercells, with Born charges found by perturbation theory with PBEsol+U, on the crystal as relaxed in that, with a U of 3.32 eV on Co.", "The forces are those of the ferromagnetic state that was calculated, at 0 K. Heat that the spins carry is left out, and so is their scattering of phonons. That scattering would lower the lattice's part, above all where the spins are disordered. In our test at 300 K, MnF₂, MnO and MnTe, and NiO and Fe₂O₃ with a U, came out at 0.7 to 1.4 times their measured conductivities, but Cr₂O₃ at 3.4 times.", "The strongest bonds set the cubic forces' share, which says little of a loosely held atom.", "The carriers' medians are weighted by the heat that each mode carries, and that of the free path needn't be the product of the other two. These medians follow whichever modes still carry the heat, so more scattering can raise them.", "The carriers' speed along a direction is only its part that way, and the figures that name no direction are of the mean.", "Branches are counted from the lowest at each wavevector.", "The phonons' mesh has 729 wavevectors, and a listed mode's share of the heat is that of all its equivalent wavevectors together. The modes nearest Γ also stand for the longer waves that the mesh misses, so their shares, and those of the lowest frequencies, depend on the mesh. The four-phonon rates are sampled at random, so the lifetime and share of a mode that is scattered mostly that way can be far off.", "Tunnelling between branches is in the conductivity, and is left out of the shares of the heat and of the medians.", "The grains' walls are taken to scatter every phonon. The values by axis within one grain have the bulk crystal's tunnelling.", "An element's sites are numbered in the order in which the structure lists them.", "The heat capacity and the diffusivity too are the vibrations' alone.", "Wavevectors q are in the reciprocal axes of the conventional cell.", "The remaining notes are on the crystal's structure and ground state.", "In our tests on oxides, the gap in r²SCAN with a U missed measured ones by 0.5 eV on average, and was about as often too wide as too narrow.", "r²SCAN+U can choose the wrong magnetic order, or give one to a crystal that really has none."], "caution": "Some of these results are doubtful; see the notes after them.", "values": {"conductivity_W_per_m_K": 2.1, "conductivity_by_axis_W_per_m_K": {"a": 2.5, "b": 2.5, "c": 1.2}, "isotopically_pure_conductivity_W_per_m_K": 2.1, "conductivity_in_100_nm_grains_W_per_m_K": 1.9, "conductivity_by_axis_within_one_100_nm_grain_W_per_m_K": {"a": 2.2, "b": 2.2, "c": 1.1}, "frequency_below_which_heat_is_carried_in_100_nm_grains_cm-1": {"50%": 85, "90%": 358}, "percent_of_heat_by_the_lowest_three_branches_in_100_nm_grains": 51, "lattice_thermal_diffusivity_mm2_per_s": 0.69, "isochoric_heat_capacity_MJ_per_m3_K": 2.99, "heat_carriers": {"median_free_path_nm": 5.9, "median_speed_km_per_s": 2.7, "median_lifetime_ps": 2.4, "percent_of_heat_capacity_that_carries_half_the_heat": 1.4}, "heat_carriers_along_the_best_direction": {"median_speed_km_per_s": 2.3, "median_lifetime_ps": 2.0, "percent_of_heat_capacity_that_carries_half_the_heat": 0.79}, "heat_carriers_along_the_worst_direction": {"median_speed_km_per_s": 1.8, "median_lifetime_ps": 4.8, "percent_of_heat_capacity_that_carries_half_the_heat": 0.33}, "frequency_below_which_heat_is_carried_cm-1": {"50%": 68, "90%": 295}, "percent_of_heat_by_frequency_cm-1": {"0 to 100": 60, "100 to 200": 23, "200 to 300": 7, "300 to 400": 2, "400 to 500": 0, "500 to 600": 1, "600 to 700": 0, "700 to 800": 0, "800 to 900": 0, "900 to 1000": 3, "over 1000": 4}, "percent_of_heat_by_branch": {"1": 17, "2": 17, "3": 23, "4": 3, "5": 6, "6": 9, "7 to 39": 26}, "modes_that_carry_the_most_heat": [{"branch": 3, "at": "q = (1/9, 0, 0)", "equivalent_wavevectors": 6, "frequency_cm-1": 55, "speed_km_per_s": 5.6, "lifetime_ps": 7.5, "percent_of_heat": 6.4}, {"branch": 3, "at": "q = (1/9, 0, 1/3)", "equivalent_wavevectors": 6, "frequency_cm-1": 57, "speed_km_per_s": 5.1, "lifetime_ps": 5.5, "percent_of_heat": 3.3}, {"branch": 2, "at": "q = (1/9, 0, 0)", "equivalent_wavevectors": 6, "frequency_cm-1": 31, "speed_km_per_s": 3.4, "lifetime_ps": 10, "percent_of_heat": 3.2}, {"branch": 3, "at": "q = (0, 1/9, 1/3)", "equivalent_wavevectors": 6, "frequency_cm-1": 60, "speed_km_per_s": 5.3, "lifetime_ps": 5.0, "percent_of_heat": 3.1}, {"branch": 3, "at": "q = (0, 0, 1/3)", "equivalent_wavevectors": 2, "frequency_cm-1": 20, "speed_km_per_s": 4.2, "lifetime_ps": 35, "percent_of_heat": 2.6}, {"branch": 2, "at": "q = (0, 1/9, 1/3)", "equivalent_wavevectors": 6, "frequency_cm-1": 32, "speed_km_per_s": 3.0, "lifetime_ps": 12, "percent_of_heat": 2.4}, {"branch": 1, "at": "q = (1/9, 0, 0)", "equivalent_wavevectors": 6, "frequency_cm-1": 27, "speed_km_per_s": 3.0, "lifetime_ps": 8.6, "percent_of_heat": 2.1}, {"branch": 1, "at": "q = (0, 1/9, 1/3)", "equivalent_wavevectors": 6, "frequency_cm-1": 28, "speed_km_per_s": 2.5, "lifetime_ps": 13, "percent_of_heat": 1.8}], "heat_capacity_weighted_anharmonic_linewidth_percent_of_frequency": 4.5, "cubic_forces_at_classical_thermal_displacements_percent_of_harmonic": 20, "four_phonon_percent_of_heat_carrying_phonons_scattering": 17, "tunnelling_percent_of_conductivity": 20}, "structure": {"cell": {"a": 4.86, "c": 23.264}, "sites": [["Ba", "3a", 0, 0, 0], ["Co", "6c", 0, 0, 0.1703], ["P", "6c", 0, 0, 0.4256], ["O", "6c", 0, 0, 0.3605], ["O", "18f", 0.0116, 0.309, 0.5526]], "relaxed_in": "r²SCAN+U (U = 2.3 eV on Co)", "starting_structure": "a measured one from the Crystallography Open Database"}, "ground_state": {"method": "r²SCAN+U", "program": "dft", "energy_above_hull_meV_per_atom": 0, "magnetic_order": "ferromagnetic", "kind_of_order_is_decided_in_this_method": false}, "notes_on_the_results": {"notes": ["The conductivity would be 22% higher without four-phonon scattering, and 1% lower in the relaxation-time approximation.", "Our own correction for the longest sound waves, which phono3py's mesh samples poorly, gives 9% of the conductivity.", "Tunnelling isn't calculated again for the mean values without four-phonon scattering, with one isotope of each element and in grains, but is held at 0.41 W/(m K).", "By the fitted force constants, the lowest optical mode at Γ is 85 cm⁻¹, moving the atoms mostly perpendicular to c, with 66% of its kinetic energy on Ba, 17% on Co and 12% on O (12% on O2); and the lowest mode of the waves that double the cell, at q = (0, 0, 3/2), is 59 cm⁻¹, moving the atoms mostly perpendicular to c, with 90% of its kinetic energy on Ba.", "At 600 K its phonons are strongly damped. Heat then also shifts their frequencies, which is left out, and can change the value by a third or more.", "A separate calculation of its harmonic spectrum, by frozen waves, found no imaginary mode at its own wavevectors.", "The remaining notes are on the crystal's structure and ground state.", "The magnetic order is undecided, since the lowest states are too close to rank with confidence."]}, "run_times": {"this_property": ["Drawing of randomly displaced supercells: 2 s on 4 vCPUs (Intel Xeon).", "r²SCAN+U single point, 108 runs (spin-polarised): from 15 s (39 atoms, 2×2×2 k-mesh) to 1.7 min (65 atoms, 4 k-points) on 16 vCPUs, summing to 52 min.", "r²SCAN+U single point, 4 runs (39 atoms, 6 k-points, spin-polarised): 32 to 44 s each on 4 vCPUs (AMD EPYC), summing to 2.7 min.", "PBEsol+U single point (13 atoms, 64 k-points, spin-polarised): 10 s on 4 vCPUs (AMD EPYC).", "PBEsol+U search for the lowest filling of the orbitals, 2 runs (13 atoms, 25 k-points, spin-polarised, light settings): 4 s to 2.0 min each on 4 vCPUs (AMD EPYC).", "PBEsol+U single point, 6 runs (13 atoms, spin-polarised): from 6 s (32 k-points, light settings) to 39 s (64 k-points) on 4 vCPUs (AMD EPYC), summing to 1.9 min.", "PBEsol+U relaxation (13 atoms, 64 k-points, spin-polarised, 7 steps): 16 s on 4 vCPUs (AMD EPYC).", "PBEsol+U single point with band energies, 2 runs (13 atoms, 256 k-points, spin-polarised): 11 s (bands at 45 k-points) and 13 s (bands at 70 k-points) on 16 vCPUs (AMD EPYC).", "PBEsol+U DFPT permittivity and Born charges with their ground state (13 atoms, 108 k-points, 144-point k-mesh for the field's response in a reduced basis, 400-point k-mesh for the sum of the electric susceptibility, spin-polarised): 2.5 min on 16 vCPUs (AMD EPYC).", "phono3py and FourPhonon, phonon Boltzmann transport with three-phonon scattering and randomly sampled four-phonon processes, after a fit of force constants to given forces (13 atoms, 729 three-phonon q-points): 6.3 min on 16 vCPUs (AMD EPYC).", "Together these used 17 vCPU-hours."]}}